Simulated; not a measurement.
{"material": "GaN with Mg on 4.17% of the cation sites and Ta on 2.08% of the cation sites, stress-free", "series": ["GaN with 2 Mg on cation sites and 1 X on cation sites, in a cell of 48 formula units, stress-free: the element X changes", "GaN with 2 X on cation sites and 1 Ta on cation sites, in a cell of 48 formula units, stress-free: the element X changes", "GaN with 2n Mg on cation sites and n Ta on cation sites, in a cell of 48 formula units, stress-free: the number n changes"], "method": "Plane-wave PAW DFT in our DFT code, with static nuclei, in a neutral periodic cell of 48 formula units, Ga45Mg2TaN48. Structures were searched with the learned potential PET-MAD, which also proposed the steps, and relaxed on r²SCAN+rVV10's forces at the k-point (¼, ¼, ¼). Values in r²SCAN, PBEsol and LDA are each relaxed again in that functional, on its own lattice, and HSE06's are single points on the r²SCAN+rVV10 structures. Energies, gaps and charges are taken on four k-points that include Γ, after a search for lower electronic states, which also tries spin in the main method, and in the others if the gap is narrow. A gap is between the last filled and the first empty level there, a defect's included. The smooth cutoff is centred at 570 eV, or 510 eV in HSE06. The cell's size and c/a are free, and it keeps its hexagonal or cubic shape. The cations are in one fixed quasi-random arrangement. Coordinations are Hoppe's effective ones, with their weighted bond lengths. The layered structure is the wurtzite's own cell, relaxed with each column's mean buckling held at zero, so it needn't be a minimum. Rock salt and zinc blende have a quasi-random arrangement of their own. Two cells' levels are lined up by the mean electrostatic potential at their N atoms. There is no vibrational, surface or interface energy.", "known_errors": ["The checks against measurements give mean differences, for r²SCAN+rVV10 unless another method is named. Our marks were set beforehand. A value's is in brackets, and changes between compositions or stresses have to be within 50% of their size, with 80% going the right way.", "The lattice constant a, against AlScN and GaScN films: 0.8% off on 13 values (mark 1%); the changes are 31% off; 9 of 9 go the right way. This met our marks.", "The ratio c/a, against AlScN, AlBN, GaScN and ZnMgO films: 0.9% off on 20 values (mark 1.5%); the changes are 33% off; 12 of 12 go the right way. This met our marks.", "The HSE06 gap, against AlScN, AlBN, AlYN and ZnMgO films: 12% off on 13 values (mark 10%); the changes are 39% off; 7 of 8 go the right way. This missed our marks.", "The dopant's share past which rock salt is lower than wurtzite, against where it first appears in films: 33% off on 4 values (mark 25%). This missed our marks. It's 49% against 35 to 40% in AlScN, 37% against 58% in ZnMgO, and 19% against 30% in AlCrN.", "Other dopants weren't checked, nor the effects of vacancies or strain.", "VASP's r²SCAN+rVV10 differs by 1% on 7 energies (of 339 meV per formula unit on average).", "In undoped crystals, on 33 energies (of 350 meV per formula unit on average), the differences from the RPA are 3% for r²SCAN+rVV10, 5% for r²SCAN, 9% for PBEsol, 6% for LDA and 4% for HSE06.", "A doped cell's stress-free phases are searched twice, the second time harder. So a lower form may remain.", "Another quasi-random arrangement of the dopants changed 36 energies between phases by 5% on average, and 27 meV per formula unit at most."], "energy_over_the_wurtzite_phase_meV_per_formula_unit": {"layered hexagonal (held flat)": {"r²SCAN+rVV10": 432.3, "r²SCAN": 438.8, "PBEsol": 411.5, "LDA": 427.0, "HSE06": 433.5, "methods_agree_on_the_sign": "yes"}, "rock salt": {"r²SCAN+rVV10": 791.2, "r²SCAN": 846.6, "PBEsol": 760.3, "LDA": 775.9, "HSE06": 853.1, "methods_agree_on_the_sign": "yes"}, "zinc blende": {"r²SCAN+rVV10": 25.4, "r²SCAN": 25.7, "PBEsol": 22.7, "LDA": 22.3, "HSE06": 30.9, "methods_agree_on_the_sign": "yes"}}, "lowest_of_these": {"r²SCAN+rVV10": "wurtzite", "r²SCAN": "wurtzite", "PBEsol": "wurtzite", "LDA": "wurtzite", "HSE06": "wurtzite"}, "changes": {"from": "GaN, stress-free", "the layered hexagonal (held flat) phase's energy over the wurtzite phase's, in meV per formula unit": {"r²SCAN+rVV10": -57.9, "r²SCAN": -56.6, "PBEsol": -56.6, "LDA": -60.0, "HSE06": -56.2, "methods_agree_on_the_sign": "yes"}, "the rock salt phase's energy over the wurtzite phase's, in meV per formula unit": {"r²SCAN+rVV10": -100.1, "r²SCAN": -100.5, "PBEsol": -100.2, "LDA": -104.7, "HSE06": -102.0, "methods_agree_on_the_sign": "yes"}, "the zinc blende phase's energy over the wurtzite phase's, in meV per formula unit": {"r²SCAN+rVV10": 11.7, "r²SCAN": 11.7, "PBEsol": 11.1, "LDA": 11.5, "HSE06": 12.0, "methods_agree_on_the_sign": "yes"}, "the wurtzite phase's gap, in eV": {"r²SCAN+rVV10": -0.06, "r²SCAN": -0.05, "PBEsol": -0.06, "LDA": -0.07, "HSE06": -0.07, "methods_agree_on_the_sign": "yes"}, "the wurtzite phase's last filled and first empty levels, in eV": {"HSE06": [0.03, -0.04]}}, "phases": {"wurtzite": {"search": "PET-MAD relaxed 51 starts, of which 51 kept this phase, and r²SCAN+rVV10 refined 2.", "r²SCAN+rVV10": {"a_A": 3.191, "c_A": 5.183, "c_over_a": 1.624, "mean_u": 0.3774, "least_and_most_buckling_of_a_column_A": [0.59, 0.66], "volume_per_cation_site_A3": 22.85, "by_element": {"Ga": {"coordination": 4.0, "bond_A": 1.945, "bader_charge_e": 1.67}, "Mg": {"coordination": 4.0, "bond_A": 2.039, "bader_charge_e": 1.7}, "Ta": {"coordination": 4.0, "bond_A": 1.946, "bader_charge_e": 2.52}, "N": {"coordination": 4.0, "bond_A": 1.949, "bader_charge_e": -1.68}}}, "r²SCAN": {"a_A": 3.198, "c_A": 5.194}, "PBEsol": {"a_A": 3.196, "c_A": 5.194}, "LDA": {"a_A": 3.166, "c_A": 5.149}, "gap_eV": {"r²SCAN+rVV10": 2.31, "r²SCAN": 2.31, "PBEsol": 1.83, "LDA": 2.06, "HSE06": 3.19}}, "layered hexagonal (held flat)": {"r²SCAN+rVV10": {"a_A": 3.317, "c_A": 4.686, "c_over_a": 1.413, "mean_u": 0.5, "least_and_most_buckling_of_a_column_A": [0.0, 0.0], "volume_per_cation_site_A3": 22.32, "by_element": {"Ga": {"coordination": 3.5, "bond_A": 1.942, "bader_charge_e": 1.7}, "Mg": {"coordination": 4.0, "bond_A": 2.064, "bader_charge_e": 1.71}, "Ta": {"coordination": 4.2, "bond_A": 1.981, "bader_charge_e": 2.56}, "N": {"coordination": 3.6, "bond_A": 1.946, "bader_charge_e": -1.72}}}, "r²SCAN": {"a_A": 3.318, "c_A": 4.727}, "PBEsol": {"a_A": 3.323, "c_A": 4.703}, "LDA": {"a_A": 3.294, "c_A": 4.653}, "gap_eV": {"r²SCAN+rVV10": 1.86, "r²SCAN": 1.82, "PBEsol": 1.37, "LDA": 1.63, "HSE06": 2.68}, "last_filled_and_first_empty_levels'_shifts_from_the_wurtzite_phase_eV": {"HSE06": [0.52, 0.0]}}, "rock salt": {"search": "PET-MAD relaxed 51 starts, of which 51 kept this phase, and r²SCAN+rVV10 refined 2.", "r²SCAN+rVV10": {"a_A": 4.222, "volume_per_cation_site_A3": 18.81, "by_element": {"Ga": {"coordination": 6.0, "bond_A": 2.106, "bader_charge_e": 1.76}, "Ta": {"coordination": 6.0, "bond_A": 2.09, "bader_charge_e": 2.69}, "Mg": {"coordination": 6.0, "bond_A": 2.186, "bader_charge_e": 1.72}, "N": {"coordination": 5.9, "bond_A": 2.108, "bader_charge_e": -1.78}}}, "r²SCAN": {"a_A": 4.23}, "PBEsol": {"a_A": 4.232}, "LDA": {"a_A": 4.194}, "gap_eV": {"r²SCAN+rVV10": 1.17, "r²SCAN": 1.14, "PBEsol": 0.55, "LDA": 0.59, "HSE06": 1.93}, "last_filled_and_first_empty_levels'_shifts_from_the_wurtzite_phase_eV": {"HSE06": [0.11, -1.15]}}, "zinc blende": {"search": "PET-MAD relaxed 51 starts, of which 51 kept this phase, and r²SCAN+rVV10 refined 2.", "r²SCAN+rVV10": {"a_A": 4.506, "volume_per_cation_site_A3": 22.87, "by_element": {"Ga": {"coordination": 4.0, "bond_A": 1.945, "bader_charge_e": 1.65}, "Ta": {"coordination": 4.0, "bond_A": 1.944, "bader_charge_e": 2.5}, "Mg": {"coordination": 4.0, "bond_A": 2.033, "bader_charge_e": 1.69}, "N": {"coordination": 4.0, "bond_A": 1.949, "bader_charge_e": -1.67}}}, "r²SCAN": {"a_A": 4.515}, "PBEsol": {"a_A": 4.514}, "LDA": {"a_A": 4.473}, "gap_eV": {"r²SCAN+rVV10": 1.86, "r²SCAN": 1.85, "PBEsol": 1.39, "LDA": 1.6, "HSE06": 2.74}, "last_filled_and_first_empty_levels'_shifts_from_the_wurtzite_phase_eV": {"HSE06": [0.24, -0.21]}}}, "r²SCAN+rVV10_structure_of_the_wurtzite_phase": {"cell_A": [[9.572, 0.0, 0.0], [0.0, 11.052, 0.0], [0.0, 0.0, 10.366]], "fractional_positions": {"Ga": "0.0007 0.0011 0.9995; 0.1671 0.2503 0.9987; 0.0013 0.1671 0.2506; 0.1663 0.4153 0.2508; 0.0024 0.0001 0.5004; 0.1685 0.2508 0.5000; 0.0008 0.1675 0.7492; 0.1679 0.4170 0.7491; 0.0006 0.4991 0.9991; 0.1666 0.7504 0.9989; 0.0057 0.6644 0.2525; 0.1657 0.9168 0.2521; 0.9999 0.4986 0.5022; 0.1655 0.7517 0.5011; 0.0010 0.6655 0.7490; 0.1674 0.9177 0.7508; 0.3326 0.0009 0.9990; 0.4999 0.2505 0.9995; 0.3321 0.1677 0.2513; 0.4946 0.4120 0.2525; 0.4981 0.2481 0.5015; 0.3346 0.1646 0.7492; 0.3342 0.4989 0.9998; 0.4976 0.7508 0.9930; 0.3274 0.6648 0.2523; 0.4991 0.9226 0.2529; 0.3316 0.5002 0.5022; 0.4953 0.7537 0.5029; 0.3310 0.6655 0.7483; 0.4983 0.9184 0.7499; 0.6668 0.0008 0.9993; 0.8333 0.2489 0.9986; 0.6665 0.1671 0.2510; 0.8387 0.4120 0.2520; 0.6660 0.9997 0.5011; 0.8335 0.2478 0.5011; 0.6648 0.1661 0.7486; 0.8335 0.4167 0.7491; 0.6655 0.4967 0.9935; 0.8358 0.7515 0.9933; 0.8350 0.9237 0.2528; 0.6680 0.4947 0.5045; 0.8386 0.7535 0.5031; 0.6677 0.6662 0.7484; 0.8343 0.9186 0.7495", "Mg": "0.3325 0.0014 0.4998; 0.4988 0.4156 0.7483", "Ta": "0.6669 0.6670 0.2476", "N": "0.0002 0.0009 0.1876; 0.1657 0.2505 0.1869; 0.0003 0.1669 0.4384; 0.1648 0.4181 0.4378; 0.0002 0.0008 0.6890; 0.1669 0.2502 0.6888; 0.0001 0.1669 0.9380; 0.1666 0.4172 0.9388; 0.9996 0.5002 0.1881; 0.1662 0.7497 0.1875; 0.9985 0.6649 0.4392; 0.1592 0.9125 0.4359; 0.9999 0.4994 0.6896; 0.1650 0.7512 0.6893; 0.0001 0.6661 0.9386; 0.1655 0.9162 0.9405; 0.3325 0.9997 0.1885; 0.5008 0.2488 0.1886; 0.3325 0.1748 0.4347; 0.5008 0.4183 0.4394; 0.3322 0.9982 0.6966; 0.5000 0.2421 0.6861; 0.3332 0.1672 0.9398; 0.4996 0.4166 0.9464; 0.3327 0.5002 0.1900; 0.4987 0.7493 0.1877; 0.3330 0.6674 0.4384; 0.5077 0.9128 0.4360; 0.3259 0.5039 0.6861; 0.5005 0.7497 0.6897; 0.3324 0.6665 0.9385; 0.5007 0.9167 0.9403; 0.6674 0.0000 0.1878; 0.8335 0.2492 0.1877; 0.6673 0.1661 0.4381; 0.8338 0.4151 0.4382; 0.6677 0.9983 0.6893; 0.8332 0.2497 0.6890; 0.6667 0.1663 0.9383; 0.8338 0.4162 0.9392; 0.6679 0.4997 0.1905; 0.8348 0.7510 0.1886; 0.6682 0.6662 0.4345; 0.8337 0.9173 0.4391; 0.6743 0.5042 0.6872; 0.8344 0.7514 0.6895; 0.6672 0.6667 0.9412; 0.8337 0.9173 0.9389"}}, "run_times": ["one phase's search with PET-MAD, and its r²SCAN+rVV10 relaxations in our DFT code, 6 runs (96 atoms): 99 to 257 s each on 8 vCPUs (AMD EPYC, AMD EPYC 9755).", "one route's r²SCAN+rVV10 relaxations and elastic bands in our DFT code, with starts and steps from PET-MAD (96 atoms): 807 s on 8 vCPUs (AMD EPYC 9755).", "r²SCAN+rVV10 single points in our DFT code, with a search for lower electronic states and Bader charges (96 atoms): 851 s on 8 vCPUs (AMD EPYC 9755).", "the phases, bands and saddle relaxed again in r²SCAN, in our DFT code, with steps from PET-MAD (96 atoms): 780 s on 8 vCPUs (AMD EPYC 9755).", "r²SCAN single points in our DFT code, with a search for lower electronic states (96 atoms): 475 s on 8 vCPUs (AMD EPYC 9755).", "the phases, bands and saddle relaxed again in PBEsol, in our DFT code, with steps from PET-MAD (96 atoms): 400 s on 8 vCPUs (AMD EPYC 9755).", "PBEsol single points in our DFT code, with a search for lower electronic states (96 atoms): 224 s on 8 vCPUs (AMD EPYC 9755).", "the phases, bands and saddle relaxed again in LDA, in our DFT code, with steps from PET-MAD (96 atoms): 426 s on 8 vCPUs (AMD EPYC 9755).", "LDA single points in our DFT code, with a search for lower electronic states (96 atoms): 219 s on 8 vCPUs (AMD EPYC 9755).", "HSE06 single points in our DFT code, with a search for lower electronic states (96 atoms): 73 s on one H100."]}